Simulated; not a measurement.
{"formula": "Zr2V3Ru", "space_group": "P6_3/mmc", "property": "phonon-limited electrical resistivity", "method": {"name": "An attempt at harmonic phonons and their coupling to the electrons by linear response in r²SCAN, without spin–orbit coupling, and then at the Boltzmann equation, whose result our own script scales to the converged plasma energy", "program": "dft", "known_error": "In our tests it gave 0.35 to 1.6 times the measured resistivities of 37 compounds, and typically 0.85 times."}, "notes": ["The remaining notes are on the crystal's structure and ground state.", "A real form can lie above another if it is made at high pressure or temperature. DFT can also misrank two forms, as r²SCAN puts rutile above anatase, and hcp Co above bcc."], "caution": "Some of these results are doubtful; see the notes after them.", "structure": {"cell": {"a": 5.286, "c": 8.177}, "sites": [["Zr", "4f", "1/3", "2/3", 0.0597], ["V", "6h", 0.8314, 0.6628, 0.25], ["Ru", "2a", 0, 0, 0]], "relaxed_in": "r²SCAN", "starting_structure": "a calculated one from the Materials Project"}, "values": {"resistivity_300K_microohm_cm": null}, "ground_state": {"method": "r²SCAN", "program": "dft", "energy_above_hull_meV_per_atom": 11, "magnetic_order": "antiferromagnetic", "kind_of_order_is_decided_in_this_method": false}, "notes_on_the_results": {"notes": ["No value is given. The ground state has moments, which a run in PBEsol didn't keep, and this calculation is of the crystal without them.", "The run's numbers follow all the same. They may be far off.", "The DFT code relaxed the crystal again in r²SCAN, where its volume is 0.1% smaller. Linear response gave its harmonic phonons and their coupling to the electrons, on a mesh that stands for a supercell 16 Å wide. The electrons' smearing of 0.4 eV, with which the phonons were calculated, can hide a weak charge-density wave. For the sums over the Fermi surface, the phonons and their coupling were interpolated onto a much denser mesh.", "By the Boltzmann equation, phonons give a perfect crystal 53.4 μΩ cm at 300 K, as the inverse of its mean conductivity. It is 49.0 in the plane of a and b, and 65.4 along c.", "Carriers, in r²SCAN: a plasma energy of 2.93 eV, 0.73 states per eV per atom at the Fermi level, and a root mean square speed of 0.27 × 10⁶ m/s. The plasma energy is a root mean square over directions. It is 3.01 in the plane of a and b, and 2.76 along c.", "Scattering: λ = 0.39, and λ_tr = 0.40 with each collision counted by how much it turns the current. Half of λ_tr comes from phonons under 23.0 meV. The lifetime, by Drude's formula, is 10.7 fs.", "In μΩ cm, the resistivity is 1207 λ_tr over the square of the plasma energy in eV, times 0.93 for how fully 300 K excites the phonons, and times 1.03 for the rest: the current favours the states that scatter least, and the bands change within kT of the Fermi level. With only the temperature and the phonons' excitation changed, as in Ziman's formula, it rises by 0.378% per K at 300 K, and falls to 6.38 μΩ cm at 77 K, where that formula errs high. Half of the resistivity at 77 K comes from phonons under 20.2 meV.", "The mean free path, weighted by the current, is 3.52 nm. A square wire 8 nm wide along the best of three directions at right angles would have 64.4 μΩ cm, if its walls scatter every electron diffusely. Wires in other directions may differ: in our two tests on cubic metals, they gave up to 7% more in NiAl, and about twice as much in ReO₃.", "By Drude's formula, the resistivity is scaled from the plasma energy on the Fermi surface's mesh to the converged one. The mean free path isn't scaled, and its change with the mesh isn't given. With an eighth of the points on the mesh for the Fermi surface, the resistivity comes out within 1%, and the wire's differs by under 1%. The full mesh's density of states is within 3% of the converged one. The phonons' own mesh wasn't refined. At q = (0.5, 0, 0) and q = (0.5, 0, 0.5) in the reciprocal axes of the cell that is given, where a distortion would double the primitive cell, the phonons are merely interpolated, so an instability there could be missed.", "The remaining notes are on the crystal's structure and ground state.", "The crystal lies 11 meV per atom above another structure of this formula, one built by analogy with a form of Zr₂V₃Fe, in space group R-3m.", "The magnetic order is undecided, since the lowest states are too close to rank with confidence. DFT often gives a metal weak moments that the real one lacks, so this one's may not be real."]}, "run_times": {"this_property": ["r²SCAN single point, 2 runs (12 atoms): 13 s (75 k-points) and 32 s (600 k-points) on 4 vCPUs (Intel Xeon).", "r²SCAN relaxation (12 atoms, 245 k-points, 4 steps): 12 s on 16 vCPUs (Intel Xeon).", "r²SCAN DFPT electron–phonon coupling with its ground state, Boltzmann resistivity and Eliashberg equations (12 atoms, 144 k-points, 18-point q-mesh, 3,888-point fine k- and q-mesh): 18 min on 60 vCPUs (Intel Xeon).", "Together these used 18 vCPU-hours."]}}